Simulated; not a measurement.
{"material": "amorphous Dy₀.₆Zr₀.₄O₁.₇ on GaN", "family": "amorphous insulators on GaN and silicon carbide", "design": {"channel": "GaN", "host": "Dy", "guest": "Zr", "share": 0.4, "nitrogen": 0}, "what": "one periodic stack of amorphous Dy₀.₆Zr₀.₄O₁.₇ and GaN(0001), with two interfaces", "formula": "Dy24Ga120Zr16H18N120O77", "method": "Quenched from the melt with the learned potential PET-MAD, and partly relaxed in r²SCAN (our DFT code) with the channel's inner planes held. The barriers use this stack's line-up, HSE06 edges for the channel, and dielectric-dependent PBE0 edges for the vibrating glass. The channel is two mirrored halves, whose backs are capped with hydrogen and face each other across a gap.", "check_against_measurements": {"summary": "Barriers for holes were compared with 18 photoemission values from three groups, mostly of simple oxides on GaN. A change of insulator within one group's values was 0.63 eV off, against 1.03 eV for predicting no change, but among the metal oxides alone it was hardly better than predicting no change. Barriers for electrons failed the same check (1.6 eV off, no better than no change), and oxynitrides, the interface's own dipole and the other properties are unchecked.", "properties": {"barrier for holes": {"bar": "missed, with an error in a change of 0.63 eV, where 0.5 was allowed and predicting no change gives 1.03", "least_change_taken_as_resolved": "0.65 eV"}}, "failed": {"barrier for electrons": "an error in a change of 1.63 eV, against a bar of 0.50 and 1.60 for predicting no change"}}, "known_limit": "Against 12 measured cases on GaN and SiC, ten of this method's conduction edges were within about 0.8 eV, as often high as low. MgO's was about 3 eV too low, and that of an oxide of Al and Ti 1.5 eV too high. So a change in the barrier for electrons between insulators was no better than predicting none. Where our DFT code holds a lanthanide's 4f shell in the core, it uses pslibrary's PAW files with an added f projector. That projector was set by agreement with VASP, so a repeat in VASP isn't wholly independent.", "caveats": ["The learned potential treated Dy as Y. DFT has Dy with its 4f shell in the core, so the edges leave out any 4f levels.", "By our own rule, a cell is partly crystallised if its cations' strongest Bragg peak is over half a perfect crystal's. Glassy ones have 0.15 to 0.4 of it, and some lie between.", "The hybrid's gaps of these glasses can miss those of real films by about 2 eV either way. Silica's is 9.9 eV against a measured 8.9 (Afanas'ev and Stesmans, 2000), and MgO's barriers on GaN are 2.3 eV for holes and 0.1 for electrons, against a measured 1.2 and 2.8 (Supardan and colleagues, 2019)."], "quench_ps": 13.8, "partly_crystallised": false, "strongest_bragg_peak_of_the_cations": 0.41, "barriers_ev": {"electrons": 1.915, "holes": 0.717}, "r2scan_gap_at_one_k_point_ev": 2.354, "largest_force_left_ev_angstrom": 0.107, "structure_from_learned_potential": {"lattice_angstrom": [[9.567, 5.524, 0.0], [-9.567, 5.524, 0.0], [0.0, 0.0, 46.88]], "sites_fractional": [["Ga", 0.003, 0.5025, 0.5983], ["Ga", 0.161, 0.834, 0.5975], ["Ga", 0.9918, 0.0028, 0.5993], ["Ga", 0.164, 0.3341, 0.5985], ["Ga", 0.3359, 0.6697, 0.5992], ["Ga", 0.3286, 0.1649, 0.6], ["Ga", 0.5013, 0.4989, 0.6011], ["Ga", 0.6649, 0.8313, 0.5961], ["Ga", 0.5069, 0.0001, 0.5998], ["Ga", 0.6627, 0.3306, 0.602], ["Ga", 0.8363, 0.6698, 0.5907], ["Ga", 0.8335, 0.1711, 0.5963], ["N", 0.1686, 0.669, 0.5848], ["N", 0.3344, 0.9994, 0.5863], ["N", 0.1626, 0.1655, 0.5855], ["N", 0.3357, 0.501, 0.5863], ["N", 0.4995, 0.8328, 0.5841], ["N", 0.498, 0.3327, 0.5863], ["N", 0.665, 0.6629, 0.5843], ["N", 0.8283, 0.001, 0.5836], ["N", 0.6667, 0.1716, 0.5847], ["N", 0.8319, 0.4987, 0.5861], ["N", 0.9978, 0.8403, 0.5831], ["N", 0.0011, 0.3369, 0.5837], ["Ga", 0.1675, 0.6669, 0.5432], ["Ga", 0.3344, 0.0006, 0.544], ["Ga", 0.1665, 0.1666, 0.5437], ["Ga", 0.3339, 0.5002, 0.544], ["Ga", 0.4992, 0.8336, 0.5429], ["Ga", 0.4999, 0.3333, 0.5443], ["Ga", 0.6643, 0.6655, 0.5422], ["Ga", 0.8333, 0.0004, 0.5426], ["Ga", 0.6661, 0.1673, 0.5434], ["Ga", 0.8326, 0.497, 0.5429], ["Ga", 0.0015, 0.8362, 0.5417], ["Ga", 0.0006, 0.3337, 0.5426], ["N", 0.0, 0.5, 0.5295], ["N", 0.1667, 0.8333, 0.5295], ["N", 0.0, 0.0, 0.5295], ["N", 0.1667, 0.3333, 0.5295], ["N", 0.3333, 0.6667, 0.5295], ["N", 0.3333, 0.1667, 0.5295], ["N", 0.5, 0.5, 0.5295], ["N", 0.6667, 0.8333, 0.5295], ["N", 0.5, 0.0, 0.5295], ["N", 0.6667, 0.3333, 0.5295], ["N", 0.8333, 0.6667, 0.5295], ["N", 0.8333, 0.1667, 0.5295], ["Ga", 0.0, 0.5, 0.4877], ["Ga", 0.1667, 0.8333, 0.4877], ["Ga", 0.0, 0.0, 0.4877], ["Ga", 0.1667, 0.3333, 0.4877], ["Ga", 0.3333, 0.6667, 0.4877], ["Ga", 0.3333, 0.1667, 0.4877], ["Ga", 0.5, 0.5, 0.4877], ["Ga", 0.6667, 0.8333, 0.4877], ["Ga", 0.5, 0.0, 0.4877], ["Ga", 0.6667, 0.3333, 0.4877], ["Ga", 0.8333, 0.6667, 0.4877], ["Ga", 0.8333, 0.1667, 0.4877], ["N", 0.1667, 0.6667, 0.474], ["N", 0.3333, 1.0, 0.474], ["N", 0.1667, 0.1667, 0.474], ["N", 0.3333, 0.5, 0.474], ["N", 0.5, 0.8333, 0.474], ["N", 0.5, 0.3333, 0.474], ["N", 0.6667, 0.6667, 0.474], ["N", 0.8333, 1.0, 0.474], ["N", 0.6667, 0.1667, 0.474], ["N", 0.8333, 0.5, 0.474], ["N", 0.0, 0.8333, 0.474], ["N", 1.0, 0.3333, 0.474], ["Ga", 0.1667, 0.6667, 0.4323], ["Ga", 0.3333, 1.0, 0.4323], ["Ga", 0.1667, 0.1667, 0.4323], ["Ga", 0.3333, 0.5, 0.4323], ["Ga", 0.5, 0.8333, 0.4323], ["Ga", 0.5, 0.3333, 0.4323], ["Ga", 0.6667, 0.6667, 0.4323], ["Ga", 0.8333, 1.0, 0.4323], ["Ga", 0.6667, 0.1667, 0.4323], ["Ga", 0.8333, 0.5, 0.4323], ["Ga", 0.0, 0.8333, 0.4323], ["Ga", 1.0, 0.3333, 0.4323], ["N", 0.0, 0.5, 0.4186], ["N", 0.1667, 0.8333, 0.4186], ["N", 0.0, 0.0, 0.4186], ["N", 0.1667, 0.3333, 0.4186], ["N", 0.3333, 0.6667, 0.4186], ["N", 0.3333, 0.1667, 0.4186], ["N", 0.5, 0.5, 0.4186], ["N", 0.6667, 0.8333, 0.4186], ["N", 0.5, 0.0, 0.4186], ["N", 0.6667, 0.3333, 0.4186], ["N", 0.8333, 0.6667, 0.4186], ["N", 0.8333, 0.1667, 0.4186], ["Ga", 0.0, 0.5, 0.3769], ["Ga", 0.1667, 0.8333, 0.3769], ["Ga", 0.0, 0.0, 0.3769], ["Ga", 0.1667, 0.3333, 0.3769], ["Ga", 0.3333, 0.6667, 0.3769], ["Ga", 0.3333, 0.1667, 0.3769], ["Ga", 0.5, 0.5, 0.3769], ["Ga", 0.6667, 0.8333, 0.3769], ["Ga", 0.5, 0.0, 0.3769], ["Ga", 0.6667, 0.3333, 0.3769], ["Ga", 0.8333, 0.6667, 0.3769], ["Ga", 0.8333, 0.1667, 0.3769], ["N", 0.1667, 0.6667, 0.3632], ["N", 0.3333, 1.0, 0.3632], ["N", 0.1667, 0.1667, 0.3632], ["N", 0.3333, 0.5, 0.3632], ["N", 0.5, 0.8333, 0.3632], ["N", 0.5, 0.3333, 0.3632], ["N", 0.6667, 0.6667, 0.3632], ["N", 0.8333, 1.0, 0.3632], ["N", 0.6667, 0.1667, 0.3632], ["N", 0.8333, 0.5, 0.3632], ["N", 0.0, 0.8333, 0.3632], ["N", 1.0, 0.3333, 0.3632], ["H", 0.3333, 1.0, 0.3415], ["H", 0.1667, 0.1667, 0.3415], ["H", 0.3333, 0.5, 0.3415], ["H", 0.5, 0.8333, 0.3415], ["H", 0.6667, 0.6667, 0.3415], ["H", 0.6667, 0.1667, 0.3415], ["H", 0.8333, 0.5, 0.3415], ["H", 0.0, 0.8333, 0.3415], ["H", 1.0, 0.3333, 0.3415], ["Ga", 0.9987, 0.5018, 0.9991], ["Ga", 0.1696, 0.8367, 0.0001], ["Ga", 0.9985, 0.0127, 0.0021], ["Ga", 0.1543, 0.3208, 0.001], ["Ga", 0.3267, 0.6617, 0.9994], ["Ga", 0.3344, 0.1683, 0.9982], ["Ga", 0.5053, 0.5021, 0.9937], ["Ga", 0.6629, 0.8296, 0.0016], ["Ga", 0.501, 0.9989, 1.0], ["Ga", 0.6722, 0.3362, 0.0061], ["Ga", 0.8361, 0.6736, 0.001], ["Ga", 0.8505, 0.1663, 0.0013], ["N", 0.1646, 0.6666, 0.014], ["N", 0.3382, 0.0055, 0.0135], ["N", 0.1725, 0.1677, 0.0148], ["N", 0.3311, 0.4916, 0.01], ["N", 0.4957, 0.8299, 0.0139], ["N", 0.5029, 0.3359, 0.0117], ["N", 0.6626, 0.6623, 0.0133], ["N", 0.8256, 0.9932, 0.016], ["N", 0.6763, 0.1679, 0.0115], ["N", 0.8343, 0.5054, 0.0147], ["N", 0.0029, 0.8433, 0.0134], ["N", 0.0016, 0.3394, 0.015], ["Ga", 0.1668, 0.6667, 0.0552], ["Ga", 0.3336, 0.0008, 0.055], ["Ga", 0.1679, 0.1668, 0.0561], ["Ga", 0.3339, 0.4991, 0.0539], ["Ga", 0.4991, 0.8325, 0.0553], ["Ga", 0.4985, 0.3343, 0.0549], ["Ga", 0.6654, 0.6651, 0.0549], ["Ga", 0.8321, 0.9984, 0.0568], ["Ga", 0.6677, 0.1652, 0.0556], ["Ga", 0.8353, 0.5022, 0.0563], ["Ga", 0.001, 0.8349, 0.0553], ["Ga", 0.0007, 0.335, 0.0562], ["N", 0.0, 0.5, 0.0691], ["N", 0.1667, 0.8333, 0.0691], ["N", 0.0, 0.0, 0.0691], ["N", 0.1667, 0.3333, 0.0691], ["N", 0.3333, 0.6667, 0.0691], ["N", 0.3333, 0.1667, 0.0691], ["N", 0.5, 0.5, 0.0691], ["N", 0.6667, 0.8333, 0.0691], ["N", 0.5, 0.0, 0.0691], ["N", 0.6667, 0.3333, 0.0691], ["N", 0.8333, 0.6667, 0.0691], ["N", 0.8333, 0.1667, 0.0691], ["Ga", 0.0, 0.5, 0.1108], ["Ga", 0.1667, 0.8333, 0.1108], ["Ga", 0.0, 0.0, 0.1108], ["Ga", 0.1667, 0.3333, 0.1108], ["Ga", 0.3333, 0.6667, 0.1108], ["Ga", 0.3333, 0.1667, 0.1108], ["Ga", 0.5, 0.5, 0.1108], ["Ga", 0.6667, 0.8333, 0.1108], ["Ga", 0.5, 0.0, 0.1108], ["Ga", 0.6667, 0.3333, 0.1108], ["Ga", 0.8333, 0.6667, 0.1108], ["Ga", 0.8333, 0.1667, 0.1108], ["N", 0.1667, 0.6667, 0.1245], ["N", 0.3333, 1.0, 0.1245], ["N", 0.1667, 0.1667, 0.1245], ["N", 0.3333, 0.5, 0.1245], ["N", 0.5, 0.8333, 0.1245], ["N", 0.5, 0.3333, 0.1245], ["N", 0.6667, 0.6667, 0.1245], ["N", 0.8333, 1.0, 0.1245], ["N", 0.6667, 0.1667, 0.1245], ["N", 0.8333, 0.5, 0.1245], ["N", 0.0, 0.8333, 0.1245], ["N", 1.0, 0.3333, 0.1245], ["Ga", 0.1667, 0.6667, 0.1662], ["Ga", 0.3333, 1.0, 0.1662], ["Ga", 0.1667, 0.1667, 0.1662], ["Ga", 0.3333, 0.5, 0.1662], ["Ga", 0.5, 0.8333, 0.1662], ["Ga", 0.5, 0.3333, 0.1662], ["Ga", 0.6667, 0.6667, 0.1662], ["Ga", 0.8333, 1.0, 0.1662], ["Ga", 0.6667, 0.1667, 0.1662], ["Ga", 0.8333, 0.5, 0.1662], ["Ga", 0.0, 0.8333, 0.1662], ["Ga", 1.0, 0.3333, 0.1662], ["N", 0.0, 0.5, 0.1799], ["N", 0.1667, 0.8333, 0.1799], ["N", 0.0, 0.0, 0.1799], ["N", 0.1667, 0.3333, 0.1799], ["N", 0.3333, 0.6667, 0.1799], ["N", 0.3333, 0.1667, 0.1799], ["N", 0.5, 0.5, 0.1799], ["N", 0.6667, 0.8333, 0.1799], ["N", 0.5, 0.0, 0.1799], ["N", 0.6667, 0.3333, 0.1799], ["N", 0.8333, 0.6667, 0.1799], ["N", 0.8333, 0.1667, 0.1799], ["Ga", 0.0, 0.5, 0.2216], ["Ga", 0.1667, 0.8333, 0.2216], ["Ga", 0.0, 0.0, 0.2216], ["Ga", 0.1667, 0.3333, 0.2216], ["Ga", 0.3333, 0.6667, 0.2216], ["Ga", 0.3333, 0.1667, 0.2216], ["Ga", 0.5, 0.5, 0.2216], ["Ga", 0.6667, 0.8333, 0.2216], ["Ga", 0.5, 0.0, 0.2216], ["Ga", 0.6667, 0.3333, 0.2216], ["Ga", 0.8333, 0.6667, 0.2216], ["Ga", 0.8333, 0.1667, 0.2216], ["N", 0.1667, 0.6667, 0.2353], ["N", 0.3333, 1.0, 0.2353], ["N", 0.1667, 0.1667, 0.2353], ["N", 0.3333, 0.5, 0.2353], ["N", 0.5, 0.8333, 0.2353], ["N", 0.5, 0.3333, 0.2353], ["N", 0.6667, 0.6667, 0.2353], ["N", 0.8333, 1.0, 0.2353], ["N", 0.6667, 0.1667, 0.2353], ["N", 0.8333, 0.5, 0.2353], ["N", 0.0, 0.8333, 0.2353], ["N", 1.0, 0.3333, 0.2353], ["H", 0.3333, 1.0, 0.257], ["H", 0.1667, 0.1667, 0.257], ["H", 0.3333, 0.5, 0.257], ["H", 0.5, 0.8333, 0.257], ["H", 0.6667, 0.6667, 0.257], ["H", 0.6667, 0.1667, 0.257], ["H", 0.8333, 0.5, 0.257], ["H", 0.0, 0.8333, 0.257], ["H", 1.0, 0.3333, 0.257], ["Dy", 0.2886, 0.3023, 0.6695], ["Zr", 0.9843, 0.1133, 0.716], ["Zr", 0.4467, 0.1773, 0.793], ["O", 0.7725, 0.0553, 0.7379], ["Dy", 0.3694, 0.3343, 0.9225], ["O", 0.0438, 0.7557, 0.8556], ["Zr", 0.86, 0.1813, 0.7784], ["Dy", 0.8464, 0.2199, 0.8512], ["Dy", 0.5131, 0.4161, 0.7358], ["O", 0.2744, 0.3858, 0.8118], ["O", 0.3227, 0.1802, 0.9594], ["O", 0.0485, 0.0183, 0.7464], ["O", 0.9487, 0.9844, 0.6376], ["O", 0.0962, 0.5596, 0.7495], ["O", 0.1265, 0.1208, 0.8986], ["O", 0.3797, 0.9568, 0.7798], ["Zr", 0.9995, 0.3405, 0.6617], ["O", 0.1261, 0.7045, 0.802], ["O", 0.2371, 0.0876, 0.8014], ["O", 0.6673, 0.8337, 0.9622], ["O", 0.7545, 0.277, 0.7589], ["O", 0.9361, 0.6856, 0.6883], ["O", 0.5203, 0.5163, 0.6413], ["O", 0.6614, 0.8114, 0.6353], ["Zr", 0.9589, 0.5768, 0.7206], ["O", 0.8457, 0.5939, 0.7548], ["Dy", 0.2434, 0.7855, 0.8774], ["O", 0.8374, 0.178, 0.6882], ["Zr", 0.2606, 0.7495, 0.7653], ["O", 0.7563, 0.3355, 0.867], ["O", 0.387, 0.7261, 0.7354], ["O", 0.9274, 0.3539, 0.8077], ["O", 0.989, 0.1553, 0.975], ["Zr", 0.4994, 0.6694, 0.665], ["Dy", 0.2173, 0.4883, 0.724], ["O", 0.7361, 0.5465, 0.8288], ["Dy", 0.3355, 0.0139, 0.9338], ["O", 0.8592, 0.9112, 0.8544], ["Zr", 0.7673, 0.9887, 0.6588], ["O", 0.3346, 0.6666, 0.9603], ["O", 0.3488, 0.9433, 0.841], ["Dy", 0.5222, 0.5078, 0.8203], ["O", 0.2594, 0.9159, 0.6809], ["Dy", 0.18, 0.7013, 0.6614], ["O", 0.349, 0.6862, 0.6389], ["O", 0.5, 0.9917, 0.9609], ["O", 0.6173, 0.2016, 0.8123], ["Dy", 0.8523, 0.56, 0.8663], ["O", 0.1747, 0.8369, 0.9618], ["O", 0.6104, 0.7527, 0.8257], ["Dy", 0.1738, 0.5194, 0.8177], ["Dy", 0.0441, 0.9058, 0.6683], ["Dy", 0.6177, 0.8111, 0.7291], ["O", 0.9627, 0.8424, 0.8008], ["Dy", 0.4665, 0.1154, 0.6631], ["O", 0.5161, 0.0962, 0.7096], ["Dy", 0.6995, 0.9112, 0.8814], ["O", 0.0945, 0.7965, 0.6339], ["O", 0.7557, 0.8023, 0.7651], ["O", 0.8492, 0.6931, 0.9623], ["O", 0.6098, 0.6246, 0.7025], ["O", 0.1422, 0.0143, 0.8515], ["Dy", 0.2269, 0.2359, 0.8499], ["O", 0.6511, 0.3307, 0.6413], ["Dy", 0.9861, 0.1508, 0.9256], ["Dy", 0.5003, 0.8913, 0.8164], ["O", 0.1795, 0.3643, 0.9252], ["O", 0.4345, 0.1919, 0.9019], ["Zr", 0.1993, 0.4738, 0.8887], ["O", 0.1607, 0.096, 0.6958], ["Zr", 0.7198, 0.7084, 0.9339], ["O", 0.8682, 0.9431, 0.6911], ["O", 0.031, 0.2604, 0.7507], ["O", 0.2844, 0.631, 0.8566], ["Zr", 0.1582, 0.8901, 0.8206], ["O", 0.3529, 0.4199, 0.8797], ["O", 0.1439, 0.8698, 0.9078], ["O", 0.5935, 0.8626, 0.685], ["O", 0.0821, 0.3431, 0.8585], ["O", 0.9653, 0.4841, 0.9618], ["O", 0.563, 0.4021, 0.7831], ["O", 0.3529, 0.6875, 0.7945], ["O", 0.0147, 0.5, 0.6374], ["Zr", 0.4881, 0.8172, 0.9408], ["O", 0.8635, 0.9078, 0.9157], ["Zr", 0.7126, 0.1962, 0.7192], ["O", 0.0938, 0.5833, 0.8994], ["Dy", 0.5299, 0.1719, 0.8617], ["O", 0.5469, 0.0119, 0.6379], ["O", 0.9709, 0.1154, 0.8038], ["Dy", 0.7796, 0.4363, 0.7933], ["O", 0.4178, 0.8868, 0.9083], ["O", 0.8275, 0.6517, 0.905], ["O", 0.1502, 0.3322, 0.6379], ["O", 0.5371, 0.5155, 0.9538], ["O", 0.1033, 0.2928, 0.6938], ["Dy", 0.2747, 0.0181, 0.7233], ["Dy", 0.6808, 0.4889, 0.673], ["O", 0.3317, 0.4134, 0.748], ["Zr", 0.9392, 0.8101, 0.7599], ["O", 0.6294, 0.0232, 0.854], ["Dy", 0.0137, 0.6617, 0.9364], ["O", 0.378, 0.1962, 0.7523], ["O", 0.7073, 0.9985, 0.796], ["O", 0.8536, 0.1775, 0.6356], ["O", 0.774, 0.4023, 0.7062], ["O", 0.4817, 0.3239, 0.6911], ["O", 0.4406, 0.2792, 0.8352], ["O", 0.838, 0.1295, 0.8942], ["O", 0.1161, 0.8063, 0.7399], ["Dy", 0.187, 0.225, 0.7752], ["O", 0.0704, 0.5192, 0.692], ["Zr", 0.8057, 0.8925, 0.8115], ["Zr", 0.0173, 0.918, 0.8847], ["O", 0.5708, 0.7361, 0.9111], ["O", 0.3163, 0.1579, 0.6392], ["O", 0.3374, 0.5202, 0.6845]]}, "structure_after_r2scan": {"lattice_angstrom": [[9.567, 5.524, 0.0], [-9.567, 5.524, 0.0], [0.0, 0.0, 46.88]], "sites_fractional": [["Ga", 0.0055, 0.504, 0.5984], ["Ga", 0.1642, 0.8353, 0.5974], ["Ga", 0.9943, 0.0033, 0.5994], ["Ga", 0.1661, 0.3351, 0.5987], ["Ga", 0.3388, 0.6717, 0.5989], ["Ga", 0.3304, 0.166, 0.6004], ["Ga", 0.5026, 0.5, 0.6011], ["Ga", 0.6669, 0.8341, 0.5963], ["Ga", 0.5059, 0.0017, 0.5996], ["Ga", 0.6642, 0.3316, 0.6019], ["Ga", 0.8369, 0.6704, 0.591], ["Ga", 0.8349, 0.1719, 0.5969], ["N", 0.1707, 0.6702, 0.5846], ["N", 0.3352, 0.0017, 0.5858], ["N", 0.1646, 0.1666, 0.5856], ["N", 0.3373, 0.5021, 0.5861], ["N", 0.502, 0.8354, 0.5839], ["N", 0.4995, 0.334, 0.5863], ["N", 0.6661, 0.6647, 0.5844], ["N", 0.8313, 0.0028, 0.5838], ["N", 0.6688, 0.1726, 0.5848], ["N", 0.8339, 0.5001, 0.586], ["N", 0.9994, 0.8402, 0.5834], ["N", 0.0026, 0.3375, 0.5839], ["Ga", 0.1678, 0.6671, 0.5433], ["Ga", 0.3346, 0.0011, 0.544], ["Ga", 0.1668, 0.1668, 0.5439], ["Ga", 0.334, 0.5003, 0.5441], ["Ga", 0.4995, 0.8341, 0.543], ["Ga", 0.4998, 0.3333, 0.5444], ["Ga", 0.6643, 0.6657, 0.5424], ["Ga", 0.8336, 0.0008, 0.5428], ["Ga", 0.6665, 0.1674, 0.5436], ["Ga", 0.8328, 0.4971, 0.5431], ["Ga", 0.0017, 0.8363, 0.542], ["Ga", 0.0007, 0.3336, 0.5429], ["N", 0.0, 0.5, 0.5295], ["N", 0.1667, 0.8333, 0.5295], ["N", 0.0, 0.0, 0.5295], ["N", 0.1667, 0.3333, 0.5295], ["N", 0.3333, 0.6667, 0.5295], ["N", 0.3333, 0.1667, 0.5295], ["N", 0.5, 0.5, 0.5295], ["N", 0.6667, 0.8333, 0.5295], ["N", 0.5, 0.0, 0.5295], ["N", 0.6667, 0.3333, 0.5295], ["N", 0.8333, 0.6667, 0.5295], ["N", 0.8333, 0.1667, 0.5295], ["Ga", 0.0, 0.5, 0.4877], ["Ga", 0.1667, 0.8333, 0.4877], ["Ga", 0.0, 0.0, 0.4877], ["Ga", 0.1667, 0.3333, 0.4877], ["Ga", 0.3333, 0.6667, 0.4877], ["Ga", 0.3333, 0.1667, 0.4877], ["Ga", 0.5, 0.5, 0.4877], ["Ga", 0.6667, 0.8333, 0.4877], ["Ga", 0.5, 0.0, 0.4877], ["Ga", 0.6667, 0.3333, 0.4877], ["Ga", 0.8333, 0.6667, 0.4877], ["Ga", 0.8333, 0.1667, 0.4877], ["N", 0.1667, 0.6667, 0.474], ["N", 0.3333, 1.0, 0.474], ["N", 0.1667, 0.1667, 0.474], ["N", 0.3333, 0.5, 0.474], ["N", 0.5, 0.8333, 0.474], ["N", 0.5, 0.3333, 0.474], ["N", 0.6667, 0.6667, 0.474], ["N", 0.8333, 1.0, 0.474], ["N", 0.6667, 0.1667, 0.474], ["N", 0.8333, 0.5, 0.474], ["N", 0.0, 0.8333, 0.474], ["N", 1.0, 0.3333, 0.474], ["Ga", 0.1667, 0.6667, 0.4323], ["Ga", 0.3333, 1.0, 0.4323], ["Ga", 0.1667, 0.1667, 0.4323], ["Ga", 0.3333, 0.5, 0.4323], ["Ga", 0.5, 0.8333, 0.4323], ["Ga", 0.5, 0.3333, 0.4323], ["Ga", 0.6667, 0.6667, 0.4323], ["Ga", 0.8333, 1.0, 0.4323], ["Ga", 0.6667, 0.1667, 0.4323], ["Ga", 0.8333, 0.5, 0.4323], ["Ga", 0.0, 0.8333, 0.4323], ["Ga", 1.0, 0.3333, 0.4323], ["N", 0.0, 0.5, 0.4186], ["N", 0.1667, 0.8333, 0.4186], ["N", 0.0, 0.0, 0.4186], ["N", 0.1667, 0.3333, 0.4186], ["N", 0.3333, 0.6667, 0.4186], ["N", 0.3333, 0.1667, 0.4186], ["N", 0.5, 0.5, 0.4186], ["N", 0.6667, 0.8333, 0.4186], ["N", 0.5, 0.0, 0.4186], ["N", 0.6667, 0.3333, 0.4186], ["N", 0.8333, 0.6667, 0.4186], ["N", 0.8333, 0.1667, 0.4186], ["Ga", 0.0, 0.5, 0.3769], ["Ga", 0.1667, 0.8333, 0.3769], ["Ga", 0.0, 0.0, 0.3769], ["Ga", 0.1667, 0.3333, 0.3769], ["Ga", 0.3333, 0.6667, 0.3769], ["Ga", 0.3333, 0.1667, 0.3769], ["Ga", 0.5, 0.5, 0.3769], ["Ga", 0.6667, 0.8333, 0.3769], ["Ga", 0.5, 0.0, 0.3769], ["Ga", 0.6667, 0.3333, 0.3769], ["Ga", 0.8333, 0.6667, 0.3769], ["Ga", 0.8333, 0.1667, 0.3769], ["N", 0.1667, 0.6667, 0.3632], ["N", 0.3333, 1.0, 0.3632], ["N", 0.1667, 0.1667, 0.3632], ["N", 0.3333, 0.5, 0.3632], ["N", 0.5, 0.8333, 0.3632], ["N", 0.5, 0.3333, 0.3632], ["N", 0.6667, 0.6667, 0.3632], ["N", 0.8333, 1.0, 0.3632], ["N", 0.6667, 0.1667, 0.3632], ["N", 0.8333, 0.5, 0.3632], ["N", 0.0, 0.8333, 0.3632], ["N", 1.0, 0.3333, 0.3632], ["H", 0.3333, 1.0, 0.3415], ["H", 0.1667, 0.1667, 0.3415], ["H", 0.3333, 0.5, 0.3415], ["H", 0.5, 0.8333, 0.3415], ["H", 0.6667, 0.6667, 0.3415], ["H", 0.6667, 0.1667, 0.3415], ["H", 0.8333, 0.5, 0.3415], ["H", 0.0, 0.8333, 0.3415], ["H", 1.0, 0.3333, 0.3415], ["Ga", 0.9975, 0.4975, 0.9992], ["Ga", 0.1654, 0.8312, 1.0], ["Ga", 0.9954, 0.01, 0.0016], ["Ga", 0.1563, 0.3211, 0.002], ["Ga", 0.3264, 0.6595, 0.9994], ["Ga", 0.3324, 0.1634, 0.9983], ["Ga", 0.5032, 0.4981, 0.9941], ["Ga", 0.6621, 0.8271, 0.0003], ["Ga", 0.4982, 0.9945, 0.999], ["Ga", 0.6716, 0.3344, 0.0053], ["Ga", 0.8342, 0.671, 0.0005], ["Ga", 0.8483, 0.162, 0.0009], ["N", 0.1636, 0.6627, 0.0141], ["N", 0.3355, 1.0, 0.0134], ["N", 0.17, 0.165, 0.0148], ["N", 0.3314, 0.4905, 0.0109], ["N", 0.4955, 0.8276, 0.0137], ["N", 0.5013, 0.3321, 0.0119], ["N", 0.6617, 0.6604, 0.0132], ["N", 0.8229, 0.9894, 0.0163], ["N", 0.6739, 0.1649, 0.0111], ["N", 0.8336, 0.5035, 0.0146], ["N", 0.0005, 0.8409, 0.0132], ["N", 0.0003, 0.3346, 0.0151], ["Ga", 0.1667, 0.6663, 0.0551], ["Ga", 0.3334, 1.0, 0.0547], ["Ga", 0.1675, 0.1663, 0.056], ["Ga", 0.3341, 0.4992, 0.054], ["Ga", 0.4994, 0.8324, 0.0549], ["Ga", 0.4985, 0.334, 0.0546], ["Ga", 0.6655, 0.6656, 0.0546], ["Ga", 0.8315, 0.9978, 0.0566], ["Ga", 0.6673, 0.1646, 0.0551], ["Ga", 0.8348, 0.502, 0.056], ["Ga", 0.0005, 0.8347, 0.055], ["Ga", 0.0004, 0.3345, 0.0561], ["N", 0.0, 0.5, 0.0691], ["N", 0.1667, 0.8333, 0.0691], ["N", 0.0, 0.0, 0.0691], ["N", 0.1667, 0.3333, 0.0691], ["N", 0.3333, 0.6667, 0.0691], ["N", 0.3333, 0.1667, 0.0691], ["N", 0.5, 0.5, 0.0691], ["N", 0.6667, 0.8333, 0.0691], ["N", 0.5, 0.0, 0.0691], ["N", 0.6667, 0.3333, 0.0691], ["N", 0.8333, 0.6667, 0.0691], ["N", 0.8333, 0.1667, 0.0691], ["Ga", 0.0, 0.5, 0.1108], ["Ga", 0.1667, 0.8333, 0.1108], ["Ga", 0.0, 0.0, 0.1108], ["Ga", 0.1667, 0.3333, 0.1108], ["Ga", 0.3333, 0.6667, 0.1108], ["Ga", 0.3333, 0.1667, 0.1108], ["Ga", 0.5, 0.5, 0.1108], ["Ga", 0.6667, 0.8333, 0.1108], ["Ga", 0.5, 0.0, 0.1108], ["Ga", 0.6667, 0.3333, 0.1108], ["Ga", 0.8333, 0.6667, 0.1108], ["Ga", 0.8333, 0.1667, 0.1108], ["N", 0.1667, 0.6667, 0.1245], ["N", 0.3333, 1.0, 0.1245], ["N", 0.1667, 0.1667, 0.1245], ["N", 0.3333, 0.5, 0.1245], ["N", 0.5, 0.8333, 0.1245], ["N", 0.5, 0.3333, 0.1245], ["N", 0.6667, 0.6667, 0.1245], ["N", 0.8333, 1.0, 0.1245], ["N", 0.6667, 0.1667, 0.1245], ["N", 0.8333, 0.5, 0.1245], ["N", 0.0, 0.8333, 0.1245], ["N", 1.0, 0.3333, 0.1245], ["Ga", 0.1667, 0.6667, 0.1662], ["Ga", 0.3333, 1.0, 0.1662], ["Ga", 0.1667, 0.1667, 0.1662], ["Ga", 0.3333, 0.5, 0.1662], ["Ga", 0.5, 0.8333, 0.1662], ["Ga", 0.5, 0.3333, 0.1662], ["Ga", 0.6667, 0.6667, 0.1662], ["Ga", 0.8333, 1.0, 0.1662], ["Ga", 0.6667, 0.1667, 0.1662], ["Ga", 0.8333, 0.5, 0.1662], ["Ga", 0.0, 0.8333, 0.1662], ["Ga", 1.0, 0.3333, 0.1662], ["N", 0.0, 0.5, 0.1799], ["N", 0.1667, 0.8333, 0.1799], ["N", 0.0, 0.0, 0.1799], ["N", 0.1667, 0.3333, 0.1799], ["N", 0.3333, 0.6667, 0.1799], ["N", 0.3333, 0.1667, 0.1799], ["N", 0.5, 0.5, 0.1799], ["N", 0.6667, 0.8333, 0.1799], ["N", 0.5, 0.0, 0.1799], ["N", 0.6667, 0.3333, 0.1799], ["N", 0.8333, 0.6667, 0.1799], ["N", 0.8333, 0.1667, 0.1799], ["Ga", 0.0, 0.5, 0.2216], ["Ga", 0.1667, 0.8333, 0.2216], ["Ga", 0.0, 0.0, 0.2216], ["Ga", 0.1667, 0.3333, 0.2216], ["Ga", 0.3333, 0.6667, 0.2216], ["Ga", 0.3333, 0.1667, 0.2216], ["Ga", 0.5, 0.5, 0.2216], ["Ga", 0.6667, 0.8333, 0.2216], ["Ga", 0.5, 0.0, 0.2216], ["Ga", 0.6667, 0.3333, 0.2216], ["Ga", 0.8333, 0.6667, 0.2216], ["Ga", 0.8333, 0.1667, 0.2216], ["N", 0.1667, 0.6667, 0.2353], ["N", 0.3333, 1.0, 0.2353], ["N", 0.1667, 0.1667, 0.2353], ["N", 0.3333, 0.5, 0.2353], ["N", 0.5, 0.8333, 0.2353], ["N", 0.5, 0.3333, 0.2353], ["N", 0.6667, 0.6667, 0.2353], ["N", 0.8333, 1.0, 0.2353], ["N", 0.6667, 0.1667, 0.2353], ["N", 0.8333, 0.5, 0.2353], ["N", 0.0, 0.8333, 0.2353], ["N", 1.0, 0.3333, 0.2353], ["H", 0.3333, 1.0, 0.257], ["H", 0.1667, 0.1667, 0.257], ["H", 0.3333, 0.5, 0.257], ["H", 0.5, 0.8333, 0.257], ["H", 0.6667, 0.6667, 0.257], ["H", 0.6667, 0.1667, 0.257], ["H", 0.8333, 0.5, 0.257], ["H", 0.0, 0.8333, 0.257], ["H", 1.0, 0.3333, 0.257], ["Dy", 0.2986, 0.3118, 0.6702], ["Zr", 0.9954, 0.1221, 0.7156], ["Zr", 0.4517, 0.1815, 0.7936], ["O", 0.7805, 0.0618, 0.7396], ["Dy", 0.3302, 0.2896, 0.9198], ["O", 0.0338, 0.7528, 0.8552], ["Zr", 0.8801, 0.1925, 0.7784], ["Dy", 0.8257, 0.1877, 0.8491], ["Dy", 0.531, 0.4197, 0.736], ["O", 0.2909, 0.3936, 0.8085], ["O", 0.3158, 0.1632, 0.96], ["O", 0.0585, 0.0257, 0.7459], ["O", 0.9567, 0.9856, 0.6379], ["O", 0.091, 0.5575, 0.7493], ["O", 0.1274, 0.0868, 0.9082], ["O", 0.3592, 0.9528, 0.7771], ["Zr", 0.0065, 0.3455, 0.6618], ["O", 0.1085, 0.6894, 0.8017], ["O", 0.2416, 0.0931, 0.8026], ["O", 0.6663, 0.8291, 0.9609], ["O", 0.764, 0.285, 0.7603], ["O", 0.9362, 0.6891, 0.6864], ["O", 0.5238, 0.519, 0.6412], ["O", 0.6686, 0.819, 0.6353], ["Zr", 0.965, 0.5854, 0.7189], ["O", 0.8427, 0.6023, 0.7517], ["Dy", 0.2292, 0.7601, 0.8766], ["O", 0.8479, 0.1819, 0.6893], ["Zr", 0.2536, 0.7456, 0.7662], ["O", 0.7381, 0.3062, 0.8651], ["O", 0.3856, 0.7287, 0.736], ["O", 0.9316, 0.3567, 0.8072], ["O", 0.9777, 0.1418, 0.9743], ["Zr", 0.5087, 0.6748, 0.665], ["Dy", 0.223, 0.4939, 0.724], ["O", 0.7539, 0.5413, 0.8287], ["Dy", 0.3147, 0.9894, 0.9337], ["O", 0.8828, 0.929, 0.852], ["Zr", 0.7809, 0.9922, 0.6598], ["O", 0.3341, 0.6558, 0.9606], ["O", 0.3343, 0.9143, 0.8407], ["Dy", 0.5427, 0.5024, 0.8205], ["O", 0.269, 0.9209, 0.6821], ["Dy", 0.1953, 0.7081, 0.6616], ["O", 0.358, 0.6922, 0.638], ["O", 0.4902, 0.9785, 0.9601], ["O", 0.5792, 0.1393, 0.8139], ["Dy", 0.8564, 0.5325, 0.8685], ["O", 0.158, 0.8162, 0.962], ["O", 0.6291, 0.7551, 0.8277], ["Dy", 0.177, 0.5116, 0.8169], ["Dy", 0.0587, 0.9136, 0.6688], ["Dy", 0.6155, 0.8122, 0.7289], ["O", 0.9689, 0.8429, 0.7983], ["Dy", 0.4698, 0.1219, 0.6644], ["O", 0.5259, 0.1044, 0.7111], ["Dy", 0.6946, 0.8798, 0.8776], ["O", 0.1117, 0.8067, 0.6345], ["O", 0.7582, 0.8133, 0.7648], ["O", 0.843, 0.6838, 0.9618], ["O", 0.6137, 0.6329, 0.7013], ["O", 0.1648, 0.0184, 0.8545], ["Dy", 0.2166, 0.2276, 0.8424], ["O", 0.6562, 0.3359, 0.641], ["Dy", 0.9624, 0.1145, 0.926], ["Dy", 0.5068, 0.9058, 0.8158], ["O", 0.1443, 0.3318, 0.9232], ["O", 0.4185, 0.1655, 0.9022], ["Zr", 0.1652, 0.4358, 0.8867], ["O", 0.1748, 0.1058, 0.6964], ["Zr", 0.7021, 0.6801, 0.9331], ["O", 0.881, 0.948, 0.6918], ["O", 0.0475, 0.2734, 0.7492], ["O", 0.2665, 0.6014, 0.8578], ["Zr", 0.1547, 0.8856, 0.8213], ["O", 0.3181, 0.3817, 0.8782], ["O", 0.1267, 0.8354, 0.9077], ["O", 0.6036, 0.8706, 0.685], ["O", 0.0648, 0.3152, 0.8542], ["O", 0.9585, 0.4696, 0.9623], ["O", 0.5847, 0.4034, 0.7834], ["O", 0.3524, 0.6954, 0.7957], ["O", 0.0234, 0.5053, 0.6372], ["Zr", 0.4823, 0.8051, 0.9396], ["O", 0.8521, 0.876, 0.9118], ["Zr", 0.7224, 0.2034, 0.7206], ["O", 0.0505, 0.5487, 0.8943], ["Dy", 0.5131, 0.1482, 0.8625], ["O", 0.5354, 0.0142, 0.6375], ["O", 0.0019, 0.1314, 0.8011], ["Dy", 0.8231, 0.4736, 0.7906], ["O", 0.3916, 0.8592, 0.9089], ["O", 0.7981, 0.6043, 0.9062], ["O", 0.1553, 0.3339, 0.6379], ["O", 0.5328, 0.5091, 0.9549], ["O", 0.113, 0.3006, 0.6932], ["Dy", 0.2845, 0.018, 0.725], ["Dy", 0.6888, 0.4946, 0.6725], ["O", 0.3498, 0.424, 0.7452], ["Zr", 0.9408, 0.8189, 0.7572], ["O", 0.6069, 0.9956, 0.8572], ["Dy", 0.9942, 0.6407, 0.9361], ["O", 0.3857, 0.2044, 0.7524], ["O", 0.7377, 0.0252, 0.8034], ["O", 0.8563, 0.1785, 0.6361], ["O", 0.7781, 0.4062, 0.7061], ["O", 0.4924, 0.3323, 0.691], ["O", 0.449, 0.2798, 0.8344], ["O", 0.8322, 0.1025, 0.8915], ["O", 0.111, 0.8034, 0.738], ["Dy", 0.2043, 0.2335, 0.7722], ["O", 0.0761, 0.5254, 0.6916], ["Zr", 0.8169, 0.8954, 0.8111], ["Zr", 0.0213, 0.9072, 0.8845], ["O", 0.5625, 0.7207, 0.9101], ["O", 0.3201, 0.1627, 0.6397], ["O", 0.3387, 0.5332, 0.6835]]}, "definitions": "The barrier for holes is the channel's valence edge less the insulator's, and that for electrons is the insulator's conduction edge less the channel's. By our own rule, the glass's valence edge passes over one filled level for every 20 anions, which in oxides usually puts it 0.2 to 0.7 eV under the highest, and with nitrogen can put it further. Its conduction edge passes over up to as many empty levels that are spread over fewer than ten atoms.", "run_times": ["r²SCAN and HSE06 on the channel's crystal in our DFT code (4 atoms): 11 s on 16 vCPUs (Intel Xeon).", "melt, quench and vibrations of the glass with PET-MAD, 6 runs (100 atoms): 1,843 to 2,062 s each on 4 vCPUs (AMD EPYC).", "r²SCAN relaxation of the glass in our DFT code, 6 runs (100 atoms): 295 to 882 s each on 16 vCPUs (Intel Xeon).", "levels of the glass in our DFT code, once with HSE06 and twice with dielectric-dependent PBE0, 6 runs (100 atoms): 363 to 774 s each on 16 vCPUs (Intel Xeon).", "melt and quench of the insulator on the channel with PET-MAD, 10 runs (285 atoms): 1,331 to 2,233 s each on 16 vCPUs (AMD EPYC).", "r²SCAN relaxation of the stack in our DFT code, 10 runs (375 atoms): 444 to 1,521 s each on 16 vCPUs (Intel Xeon)."]}